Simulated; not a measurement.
{"fragment": "SiH3SiH2SiH2", "formula": "Si3H7", "face": "δ-Ni₂Si(100)", "about": "Part of a network of reactions for the thermal atomic layer deposition of Ni2Si on itself. The slab was cut from the crystal at rev-vdW-DF2's lattice (a = 5.016, b = 3.715, c = 7.040 Å), and is 6.9 Å thick, with its lowest 44% of atoms held and Ni outermost. In rev-vdW-DF2 it had the lowest surface energy, by only 1 to 3%, of 57 endings of 9 low-index faces that aren't polar, each in its smallest cell, at chemical potentials midway between those of the film's equilibria with its two neighbouring solids. In rev-vdW-DF2's tests of this slab with Cl, CO and an adatom, a finer k-mesh than the energies' moved an energy of adsorption by up to 0.007 eV (0.5%), a wider cell (where the site was the same) by 0.009 eV (0.7%), and more held layers by 0.07 eV (5.0%), where the percentages are of those energies' mean size. The film is taken to be this form of the crystal, though it may grow in another, or be amorphous.", "method": "Plane-wave PAW DFT. rev-vdW-DF2 made the structures and vibrations, from starts that learned potentials proposed, and r²SCAN+rVV10, optB88-vdW and RPBE are single points on those structures. optB88-vdW is close kin to rev-vdW-DF2, so their agreement shows little, and RPBE has no dispersion, so it binds large fragments too weakly. A star marks what is adsorbed. Each fragment is alone in its cell on a clean face, where a film that grows is crowded and rough. Energies are electronic, with no zero-point energy unless they say so. The slab is Ni48Si24, with its lowest 32 atoms held, in a cell of 1.05 nm² by 22.5 Å, with a dipole correction. Its k-mesh is 2×2 shifted for structures and 3×3 for energies, which are extrapolated from a Gaussian smearing of 0.2 eV. Each energy had a search for lower electronic states. rev-vdW-DF2's also tested for a magnet, and the other methods have spin only where it found one. Free molecules and solids were relaxed in rev-vdW-DF2 too, in cells and meshes of their own, and each method has one cutoff for them and the slab. Atoms count as bonded within 1.22 times the sum of their covalent radii plus 0.1 Å, and hollows of different stacking aren't told apart. Wavenumbers are with the slab held still, so by the reduced mass the stretch of a bond to one of its atoms is too low, by up to about half where that atom is much the lighter.", "search": "The learned potential PET-MAD relaxed 112 starts, which were made by docking it at random sites. It then tried 64 changes to the lowest. Another learned potential relaxed 144 more starts. DFT relaxed 2 of the proposed structures.", "known_errors": ["Against 9 binding energies of H, O and small molecules on Ru, Rh and Ir, derived from measurements, the mean absolute error was 0.33 eV (29% of the mean size) in rev-vdW-DF2, 0.49 (43%) in r²SCAN+rVV10, 0.33 (29%) in optB88-vdW and 0.29 (25%) in RPBE. In rev-vdW-DF2, all of them were too strong. RPBE's error is mostly that of NH₃ and two alkanes, which it binds too weakly or not at all. In rev-vdW-DF2, 7 differences between them of over 0.2 eV (0.61 on average) were 25% off, and 100% had the right sign. So rev-vdW-DF2 missed our pass mark (0.2 eV and 25%, with differences under 50% off and 85% right in sign). Trends between faces are barely tested. No measured case had a halogen, a precursor or a large ligand, or was on Mo or a compound.", "A random 75 early fragments were searched again, about three times as hard and from another seed. In rev-vdW-DF2 that found a state over 0.1 eV lower (3% of a mean formation energy) in 6 of them, by at most 0.8 eV. The larger ones among them had had about 50 to 65 starts on PET-MAD, where later ones have 112."], "first_starts_that_became_something_else_on_PET-MAD": {"SiH2SiH2SiH2* + H*": 14, "SiH3SiH2* + SiH2*": 9, "SiH3SiHSiH2* + H*": 6, "SiH2SiHSiH2* + 2 H*": 5, "others": 14}, "formation_energy_eV": {"reaction": "3 SiH4(g) → SiH3SiH2SiH2* + 2.5 H2(g)", "rev-vdW-DF2": -3.74, "r²SCAN+rVV10": -4.16, "optB88-vdW": -3.29, "RPBE": -2.49, "range": "1.67 eV, 49% of their mean size (0.87 eV without RPBE)", "signs": "agree"}, "in_rev-vdW-DF2": {"bonded": "Si to 3 Ni and 2 Si; H to 1 Ni (×4); Si to 2 Ni (×2)", "bonds_to_the_slab_Å": {"Si1–Ni(s)": [2.3, 2.31, 2.38], "Si1–Si(s)": [2.77, 2.79], "H2–Ni(s)": [1.65], "H3–Ni(s)": [1.66], "Si4–Ni(s)": [2.34, 2.4], "H5–Ni(s)": [1.54], "Si7–Ni(s)": [2.25, 2.32], "H8–Ni(s)": [1.58]}, "own_bonds_Å": {"Si1–H2": 1.66, "Si1–H3": 1.66, "Si1–Si4": 2.41, "Si4–H5": 1.8, "Si4–H6": 1.51, "Si4–Si7": 2.93, "Si7–H8": 1.69, "Si7–H9": 1.5, "Si7–H10": 1.49}, "bader_charge_e": 0.34, "bader_charges_e": {"Si1": 1.02, "Si4": 1.16, "Si7": 1.89}, "work_function_eV": {"clean": 4.95, "with_it": 4.9}, "d_band_centre_of_the_bonded_atoms_when_clean_eV": -1.53, "largest_move_of_a_slab_atom_Å": 0.69, "wavenumbers_cm-1": "70 140 180 208 230 256 265 306 333 361 403 461 508 542 566 631 667 759 843 911 971 1089 1162 1453 1465 1587 1688 2030 2128 2137", "poses_and_their_eV_above_it_on_the_structures_mesh": [["Si to 3 Ni and 2 Si; H to 1 Ni (×4); Si to 2 Ni (×2)", 0.0], ["Si to 3 Ni and 2 Si; H to 1 Ni (×3); Si to 1 Ni and 1 Si; Si to 2 Ni", 0.17]], "structure_Å": "Si1 0.00 0.00 0.97; H2 1.53 -0.20 1.57; H3 -0.28 1.51 1.60; Si4 -1.66 -1.72 1.28; H5 -1.25 -3.47 1.38; H6 -1.84 -1.84 2.78; Si7 -4.48 -2.18 1.89; H8 -5.87 -3.11 1.61; H9 -5.02 -1.12 2.80; H10 -3.75 -3.17 2.73; Ni(s) 0.01 0.07 -1.41; Si(s) 0.57 -2.10 -0.73; Si(s) -2.20 0.49 -0.66; Ni(s) 2.04 -0.45 0.02; Ni(s) -0.61 2.04 0.06; Ni(s) -1.11 -3.56 -0.16; Ni(s) -3.54 -1.29 -0.04; Ni(s) -5.51 -3.02 0.07"}, "run_times": ["a search for a fragment's poses with the learned potential PET-MAD (82 atoms): 489 s on 16 vCPUs (AMD EPYC).", "relaxations with a learned potential, and not DFT (82 atoms): 30 s on one shared H100.", "rev-vdW-DF2 relaxation of a slab, 3 runs (72 to 82 atoms): 23 to 64 s each on 16 vCPUs (AMD EPYC).", "rev-vdW-DF2 single point on a slab, with a search for lower electronic states, 3 runs (72 to 82 atoms): 21 to 200 s each on 16 vCPUs (AMD EPYC).", "r²SCAN+rVV10 single point on a slab, with a search for lower electronic states, 2 runs (72 to 82 atoms): 89 to 111 s each on 16 vCPUs (AMD EPYC).", "optB88-vdW single point on a slab, with a search for lower electronic states, 2 runs (72 to 82 atoms): 32 to 38 s each on 16 vCPUs (AMD EPYC).", "RPBE single point on a slab, with a search for lower electronic states, 2 runs (72 to 82 atoms): 24 to 26 s each on 16 vCPUs (AMD EPYC).", "rev-vdW-DF2 force constants of an adsorbate by finite differences in the DFT code, 2 runs (82 atoms): 256 to 314 s each on 16 vCPUs (AMD EPYC)."]}